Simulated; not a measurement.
{"material": "amorphous SiO₂/largely crystalline HfO₂ with an oxide layer of 75% B and 25% Ba", "family": "dipole layers between amorphous silica and largely crystalline hafnia", "design": {"dopant": "B", "codopant": "Ba", "share": 25}, "added_cations_1e14_per_cm2": {"B": 5.44, "Ba": 1.81}, "method": "Learned potentials made this structure. NEP89 quenched the two films, and PET-MAD relaxed them, and then, with every mass set to 25 u, melted the middle of the stack at 5000 K, held it at 3200 K for 4.5 ps, cooled it to 1400 K in 9 ps and then to 100 K, and relaxed it. r²SCAN at 500 eV (PAW, Γ point, dipole correction) then relaxed it for up to 12 steps, towards 0.12 eV/Å. Atoms tagged 0 stayed where the potentials put them, and those tagged 2 moved as one body. The undoped stacks' and crystalline oxides' values were calculated beforehand in the DFT code, with the same PAW files. A threshold shift is the vacuum step of a blank, which is the same stack with a layer of HfO₂, less this stack's.", "check_against_measurements": "This method missed its check: for six elements, differences between mean shifts were 0.32 V off, where 0.25 was allowed and predicting no change gives 0.44. That supports a large change's direction, and not its size. The other quantities are unchecked. No measured shift was compared for B. No measured shift was compared for Ba.", "limits": "There is no silicon channel, gate metal or fixed charge, and the layer was put at the interface by hand. The potentials have no explicit long-range electrostatics. PET-MAD's energies favour large dipoles more than r²SCAN's do, so it probably exaggerates differences between layers. The slab's free faces can set its gap. The melt's height is fixed by an assumed volume for each oxide, which the added thickness mostly repeats.", "note": "This is one small glass. Its step scatters from glass to glass by 0.6 to 1.2 V, depending on the layer, so only the mean of many is a prediction. A state's shares are as the DFT code divides it among the atoms, and another division would give other shares.", "zero_of_the_shifts": "The blank only adds HfO₂ to HfO₂, which should shift nothing, yet its vacuum step lies 0.26 ± 0.05 V from that of the stack with no layer, for an unknown cause. So the zero of these shifts is unsure by about that much, and those from the blank were mostly more negative than the measured ones.", "threshold_shift_of_all_cells_V": {"mean": -0.662, "standard_error": 0.083, "cells": 128, "mean_from_the_stack_with_no_layer": -0.397}, "r2SCAN": {"vacuum_step_hafnia_less_silica_eV": -1.626, "slab_gap_eV": 3.74, "highest_filled_state_shares": {"O": 0.94, "Si": 0.04, "Hf": 0.0, "B": 0.0, "Ba": 0.01}, "lowest_empty_state_shares": {"O": 0.4, "Si": 0.0, "Hf": 0.6, "B": 0.0, "Ba": 0.0}, "threshold_shift_V": 0.082, "largest_force_left_eV_per_angstrom": 0.089, "dopants": {"B": {"effective_coordination_number": 2.82, "oxygen_bond_angstrom": 1.354, "share_of_its_oxygens_on_Si": 0.33, "share_of_its_oxygens_on_Hf": 0.47}, "Ba": {"effective_coordination_number": 6.4, "oxygen_bond_angstrom": 2.813, "share_of_its_oxygens_on_Si": 0.56, "share_of_its_oxygens_on_Hf": 0.44}}, "Si_O_Si_bridges": 44, "oxygens_on_one_Si": 8, "O_O_bonds": 0}, "structure_from_the_learned_potentials": {"cell_angstrom": [10.5, 10.5, 29.0], "elements": "O Si Si Si O O O Si O O O O O O O Si O O Si Si O O Si O O Si O O Si O Si O Si O Si O O O Si O O O O O Si Si O O O Si O O O O Si O O Si O O O O O Si O Si O Si Si Si O O O O O Hf O Hf O O Hf Hf Hf Hf Hf O O O Hf O O O O Hf O Hf O O O O O O O O O O O O O Hf O Hf Hf O Hf Hf O O O O Hf Hf O O O Hf O O Hf O Hf Hf Hf O O O Hf O O O O Hf O O B B O B B O O O Ba B O O O B O O O O Ba", "tags": "1110101001101010110001001000111010000111111011110110101010000101001110101111211111112121212222212212122212221221222111112111222111222211221221211111111111111111111", "positions_angstrom": [[10.285, 9.171, 12.822], [6.148, 9.837, 10.271], [1.056, 8.44, 12.173], [6.634, 8.382, 7.522], [4.531, 9.883, 10.273], [3.826, 2.789, 8.837], [6.486, 6.15, 11.208], [9.465, 2.589, 8.29], [0.504, 2.255, 7.826], [8.216, 7.501, 12.816], [0.375, 7.49, 11.009], [0.215, 10.23, 7.784], [4.265, 10.385, 12.915], [9.564, 5.928, 6.103], [6.788, 0.851, 10.426], [0.152, 10.073, 6.148], [0.657, 3.079, 11.532], [7.496, 3.64, 10.948], [8.408, 1.641, 5.853], [4.251, 2.934, 7.298], [5.741, 6.997, 7.524], [3.869, 7.733, 14.821], [5.97, 5.375, 7.445], [7.142, 5.053, 6.381], [5.671, 7.353, 13.416], [5.689, 0.572, 6.115], [8.088, 7.968, 6.979], [10.138, 7.206, 8.413], [10.43, 1.798, 10.892], [1.564, 5.24, 12.604], [7.307, 5.101, 10.258], [8.391, 1.663, 7.488], [3.794, 2.688, 10.456], [6.766, 9.087, 8.964], [2.854, 0.858, 6.161], [1.548, 0.157, 5.489], [4.211, 0.313, 5.445], [0.901, 0.852, 9.994], [10.242, 6.489, 9.878], [7.435, 4.473, 14.968], [5.199, 2.767, 11.232], [2.198, 9.373, 11.517], [2.997, 4.033, 10.86], [4.683, 4.481, 6.998], [9.044, 8.628, 13.725], [2.258, 8.052, 15.056], [6.572, 8.879, 11.502], [9.314, 2.312, 9.844], [3.076, 2.492, 6.236], [6.712, 2.242, 11.308], [0.783, 5.227, 9.986], [6.43, 4.784, 8.881], [8.749, 5.867, 10.132], [9.149, 4.119, 7.894], [6.74, 7.425, 12.177], [2.651, 0.53, 7.771], [1.669, 7.751, 13.551], [9.586, 7.378, 6.88], [9.504, 0.503, 5.455], [8.792, 3.213, 5.454], [6.974, 1.133, 5.265], [3.085, 1.363, 11.02], [6.045, 9.573, 6.61], [3.533, 10.358, 11.521], [5.433, 1.809, 7.152], [8.686, 4.574, 6.4], [9.658, 1.061, 12.072], [8.632, 1.116, 13.314], [1.487, 4.421, 11.199], [1.196, 0.878, 8.405], [7.231, 1.811, 12.806], [10.424, 8.464, 5.982], [8.339, 10.475, 19.729], [3.932, 0.295, 16.852], [1.321, 2.806, 19.974], [8.452, 6.694, 18.553], [10.143, 1.34, 21.92], [2.982, 4.001, 19.529], [4.684, 10.443, 19.688], [8.473, 5.3, 20.022], [4.924, 1.466, 18.364], [10.214, 4.167, 19.654], [10.095, 9.399, 19.612], [6.603, 9.37, 19.572], [6.643, 5.118, 23.309], [10.089, 8.032, 18.173], [4.894, 9.07, 23.673], [4.823, 2.671, 20.088], [4.895, 7.702, 22.203], [7.903, 1.121, 16.124], [3.139, 3.868, 21.723], [6.643, 6.586, 21.914], [10.146, 3.868, 21.726], [10.143, 5.117, 23.312], [3.141, 1.339, 21.918], [8.219, 1.441, 18.15], [4.89, 3.821, 23.673], [1.396, 9.067, 23.675], [6.883, 5.477, 18.098], [10.142, 6.587, 21.918], [4.783, 5.172, 19.534], [1.395, 3.82, 23.685], [1.392, 1.01, 23.735], [8.393, 1.014, 23.734], [3.596, 2.91, 17.8], [8.389, 6.265, 23.732], [6.65, 3.866, 21.726], [4.894, 1.012, 23.727], [2.371, 4.594, 14.707], [4.894, 2.452, 22.202], [6.65, 9.116, 21.72], [3.596, 4.305, 16.276], [1.392, 7.702, 22.2], [1.392, 6.264, 23.732], [8.394, 7.704, 22.201], [1.325, 6.744, 18.225], [6.549, 2.728, 18.147], [8.398, 8.009, 20.105], [3.791, 5.887, 13.274], [4.733, 5.82, 16.49], [10.143, 10.364, 23.306], [3.194, 9.071, 19.657], [1.369, 8.034, 20.063], [9.328, 7.88, 15.078], [3.145, 6.588, 21.918], [6.645, 10.367, 23.305], [10.145, 9.116, 21.719], [6.526, 0.215, 18.032], [6.674, 4.109, 19.592], [3.242, 7.704, 18.193], [1.392, 2.455, 22.209], [8.395, 2.456, 22.207], [3.142, 10.363, 23.304], [8.398, 3.822, 23.684], [6.736, 7.976, 18.09], [10.065, 5.473, 17.97], [3.142, 5.116, 23.31], [6.647, 1.338, 21.915], [2.435, 5.05, 17.753], [4.895, 6.264, 23.735], [8.396, 9.07, 23.676], [5.126, 6.666, 18.226], [3.142, 9.115, 21.718], [1.363, 5.379, 19.892], [1.018, 0.52, 18.002], [2.589, 5.251, 13.537], [1.617, 0.891, 16.856], [6.362, 3.894, 15.194], [4.43, 6.962, 13.834], [1.672, 10.337, 19.019], [8.22, 10.096, 13.793], [5.247, 3.282, 15.391], [5.677, 10.095, 14.854], [2.672, 0.094, 16.397], [4.978, 7.935, 20.074], [8.526, 2.768, 19.856], [1.523, 7.129, 16.151], [8.877, 2.018, 15.797], [9.36, 2.763, 16.84], [2.32, 9.62, 15.498], [10.176, 0.541, 18.235], [9.314, 2.06, 14.468], [9.94, 5.379, 15.054]]}, "structure_after_r2SCAN": {"cell_angstrom": [10.5, 10.5, 29.0], "elements": "O Si Si Si O O O Si O O O O O O O Si O O Si Si O O Si O O Si O O Si O Si O Si O Si O O O Si O O O O O Si Si O O O Si O O O O Si O O Si O O O O O Si O Si O Si Si Si O O O O O Hf O Hf O O Hf Hf Hf Hf Hf O O O Hf O O O O Hf O Hf O O O O O O O O O O O O O Hf O Hf Hf O Hf Hf O O O O Hf Hf O O O Hf O O Hf O Hf Hf Hf O O O Hf O O O O Hf O O B B O B B O O O Ba B O O O B O O O O Ba", "tags": "1110101001101010110001001000111010000111111011110110101010000101001110101111211111112121212222212212122212221221222111112111222111222211221221211111111111111111111", "positions_angstrom": [[10.217, 9.116, 12.747], [6.113, 9.829, 10.254], [0.996, 8.429, 12.064], [6.634, 8.382, 7.522], [4.496, 9.84, 10.226], [3.826, 2.789, 8.837], [6.43, 6.148, 11.183], [9.465, 2.589, 8.29], [0.504, 2.255, 7.826], [8.155, 7.46, 12.786], [0.345, 7.443, 10.94], [0.215, 10.23, 7.784], [4.186, 10.318, 12.858], [9.564, 5.928, 6.103], [6.722, 0.856, 10.4], [0.152, 10.073, 6.148], [0.616, 3.06, 11.545], [7.465, 3.635, 10.958], [8.408, 1.641, 5.853], [4.251, 2.934, 7.298], [5.741, 6.997, 7.524], [3.78, 7.822, 14.73], [5.97, 5.375, 7.445], [7.142, 5.053, 6.381], [5.605, 7.345, 13.39], [5.689, 0.572, 6.115], [8.088, 7.968, 6.979], [10.138, 7.206, 8.413], [10.398, 1.784, 10.881], [1.479, 5.333, 12.45], [7.274, 5.094, 10.262], [8.391, 1.663, 7.488], [3.772, 2.677, 10.448], [6.766, 9.087, 8.964], [2.854, 0.858, 6.161], [1.548, 0.157, 5.489], [4.211, 0.313, 5.445], [0.882, 0.859, 9.987], [10.207, 6.438, 9.835], [7.285, 4.371, 14.7], [5.16, 2.781, 11.251], [2.124, 9.372, 11.405], [2.946, 4.002, 10.845], [4.683, 4.481, 6.998], [8.989, 8.596, 13.679], [2.156, 8.094, 14.906], [6.533, 8.885, 11.5], [9.292, 2.322, 9.84], [3.076, 2.492, 6.236], [6.668, 2.238, 11.296], [0.714, 5.151, 9.898], [6.43, 4.784, 8.881], [8.712, 5.854, 10.129], [9.149, 4.119, 7.894], [6.674, 7.42, 12.156], [2.651, 0.53, 7.771], [1.633, 7.734, 13.407], [9.586, 7.378, 6.88], [9.504, 0.503, 5.455], [8.792, 3.213, 5.454], [6.974, 1.133, 5.265], [3.075, 1.338, 10.976], [6.045, 9.573, 6.61], [3.481, 10.318, 11.456], [5.433, 1.809, 7.152], [8.686, 4.574, 6.4], [9.609, 1.004, 12.016], [8.599, 1.088, 13.263], [1.428, 4.393, 11.132], [1.196, 0.878, 8.405], [7.186, 1.769, 12.779], [10.424, 8.464, 5.982], [8.149, 10.539, 19.459], [3.74, 0.352, 16.616], [1.137, 2.871, 19.699], [8.281, 6.778, 18.24], [9.956, 1.433, 21.635], [2.799, 4.065, 19.266], [4.51, 10.513, 19.427], [8.312, 5.385, 19.715], [4.741, 1.533, 18.11], [10.028, 4.233, 19.348], [9.924, 9.477, 19.332], [6.418, 9.427, 19.284], [6.456, 5.212, 23.023], [9.928, 8.119, 17.91], [4.707, 9.164, 23.388], [4.64, 2.748, 19.817], [4.707, 7.796, 21.917], [7.788, 1.236, 15.908], [2.951, 3.961, 21.437], [6.456, 6.68, 21.629], [9.959, 3.961, 21.44], [9.955, 5.21, 23.026], [2.954, 1.432, 21.632], [8.032, 1.515, 17.938], [4.703, 3.915, 23.388], [1.208, 9.16, 23.389], [6.706, 5.557, 17.831], [9.955, 6.68, 21.633], [4.606, 5.246, 19.26], [1.208, 3.914, 23.4], [1.205, 1.103, 23.45], [8.206, 1.107, 23.449], [3.384, 2.94, 17.568], [8.202, 6.358, 23.447], [6.463, 3.959, 21.44], [4.707, 1.105, 23.442], [2.175, 4.579, 14.531], [4.706, 2.546, 21.916], [6.463, 9.209, 21.434], [3.444, 4.306, 16.046], [1.205, 7.795, 21.914], [1.204, 6.357, 23.447], [8.206, 7.797, 21.915], [1.153, 6.809, 17.968], [6.364, 2.801, 17.894], [8.203, 8.085, 19.806], [3.694, 5.915, 13.246], [4.585, 5.818, 16.219], [9.956, 10.457, 23.02], [3.019, 9.144, 19.374], [1.198, 8.114, 19.783], [9.23, 7.851, 15.041], [2.957, 6.681, 21.633], [6.458, 10.461, 23.019], [9.958, 9.21, 21.433], [6.344, 0.282, 17.751], [6.492, 4.198, 19.318], [3.076, 7.783, 17.914], [1.205, 2.548, 21.924], [8.208, 2.55, 21.922], [2.955, 10.457, 23.019], [8.211, 3.915, 23.398], [6.532, 8.053, 17.778], [9.901, 5.553, 17.673], [2.955, 5.21, 23.024], [6.459, 1.432, 21.629], [2.303, 5.119, 17.516], [4.707, 6.357, 23.45], [8.209, 9.164, 23.39], [4.938, 6.722, 17.935], [2.955, 9.209, 21.432], [1.158, 5.44, 19.623], [0.842, 0.624, 17.743], [2.466, 5.3, 13.413], [1.426, 0.994, 16.589], [6.203, 3.82, 14.952], [4.345, 6.992, 13.79], [1.51, 10.415, 18.733], [8.201, 10.075, 13.759], [5.074, 3.241, 15.182], [5.652, 10.107, 14.778], [2.476, 0.166, 16.162], [4.8, 8.007, 19.79], [8.324, 2.844, 19.618], [1.396, 7.13, 15.938], [8.802, 2.113, 15.639], [9.227, 2.88, 16.691], [2.09, 9.658, 15.322], [10.005, 0.647, 18.008], [9.324, 2.09, 14.35], [9.813, 5.308, 14.85]]}, "run_times": ["melt and quench of 2 cells with the learned potential PET-MAD, 64 runs (163 atoms): 2,264 to 5,945 s each on 4 vCPUs (AMD EPYC, Intel Xeon).", "r²SCAN relaxation, 128 runs (163 atoms): 100 to 1,123 s each on 16 vCPUs (AMD EPYC, Intel Xeon).", "HSE06 single point, 4 runs (163 atoms): 363 to 443 s each on 16 vCPUs (AMD EPYC)."]}